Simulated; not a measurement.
{"formula": "Cs3NpPu3Te8", "space_group": "R-3m", "property": "Bader charges", "method": {"name": "r²SCAN+rVV10, with Bader's analysis of the density", "program": "our DFT code", "known_error": "In our tests on over 100 crystals, our DFT code's and VASP's mean charges of an element differed by 0.01 e in the median, and by about 0.3 e at most, in perchlorates, where our DFT code's match a calculation with all the electrons."}, "notes": ["Sites are numbered by element in the order of the structure's list, and are given only where an element's atoms differ by 0.05 e or more.", "A Bader charge is not an oxidation state: in a salt it's usually smaller, and in an alloy it also counts how the atoms share the space.", "Our own script averages the atoms' charges, and gives any maximum of the density on a bond between two like atoms of a non-metal or metalloid to those atoms.", "The values leave out spin–orbit coupling.", "The remaining notes are on the crystal's structure and ground state.", "A partly filled 5f shell has several states in r²SCAN, and a calculation can end in one that is up to 0.1 eV per atom above the lowest, with another gap and another ranking of the magnetic orders.", "The ground state's moments on neptunium and plutonium are the spins alone, without the orbital moments that spin–orbit coupling brings. The real moments on neptunium and plutonium, and their order, may be quite different, or they may vanish.", "With spin–orbit coupling a gap in r²SCAN+rVV10 is usually too narrow, so it needn't be nearer the real one than the gap without.", "r²SCAN+rVV10 can choose the wrong magnetic order, or give one to a crystal that really has none."], "caution": "The crystal's structure or ground state is in some doubt; see the notes after the results.", "values": {"mean_charges_e": {"Cs": 0.77, "Np": 1.72, "Pu": 1.62, "Te": -1.11}, "charges_of_unlike_sites_e": {"Te1": -1.17, "Te2": -1.09}, "mean_basin_volumes_Å3": {"Cs": 40.6, "Np": 22.7, "Pu": 23.5, "Te": 49.2}}, "structure": {"cell": {"a": 9.062, "c": 26.981}, "sites": [["Cs", "9d", 0.5, 0, 0.5], ["Np", "3a", 0, 0, 0], ["Pu", "9e", 0.5, 0, 0], ["Te", "6c", 0, 0, 0.2692], ["Te", "18h", 0.1632, 0.8368, 0.0635]], "relaxed_in": "r²SCAN+rVV10", "starting_structure": "a calculated one from the Alexandria database"}, "ground_state": {"method": "r²SCAN+rVV10", "program": "our DFT code", "energy_above_hull_meV_per_atom": 37, "magnetic_order": "ferromagnetic", "kind_of_order_is_decided_in_this_method": false}, "notes_on_the_results": {"notes": ["The basins leave out 5% of the cell, where the density is under 0.001 electrons per bohr³.", "The remaining notes are on the crystal's structure and ground state.", "The magnetic order is undecided, since the lowest states are too close to rank with confidence.", "The magnetic order is in doubt, since the runs that ranked the orders may have filled the orbitals differently.", "In r²SCAN+rVV10, a gap as narrow as this crystal's is often half the real one, or less."]}, "run_times": {"this_property": ["Our DFT code, r²SCAN+rVV10 single point with Bader charges (15 atoms, 4×4×4 k-mesh, spin-polarised): 2.1 min on 16 vCPUs (Intel Xeon)."]}}